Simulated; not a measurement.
{"film": "amorphous In–Ti oxide (In:Ti = 5:1)", "defect": "a proton", "series": "Protons in whole cells of amorphous oxides, from film to film", "method": "Plane-wave PAW DFT in our DFT code, at the one k-point (¼, ¼, ¼) and at the film's own fixed lattice. r²SCAN found the structures, with the middle of a smooth cutoff at 330 eV in the searches and then at 540 eV. HSE06, DD-PBE0 and HISS are single points at those structures, at 510 eV. DD-PBE0 has 1/ε∞ = 0.24 of exact exchange, by the film's calculated ε∞, and HISS is a double range-separated hybrid. An even number of electrons was relaxed without spin, and then tested for a lower magnetic state in r²SCAN, but in the hybrids' single points only where Ti has about a fifth or more of r²SCAN's highest filled level. \"HSE06, relaxed\" has each structure converged again in HSE06. The search alone was at the k-point (½, ½, ½). A site is named by the metals about its O in the perfect film. The proton was relaxed from three starts on every O, and from more on the lower ones, with no anneal of the film. The hydride was relaxed in holes throughout the cell, and again about the lowest. No search was made for single electrons on one or two Ti ions, which r²SCAN may not hold. A minimum or a hop wasn't kept if its atoms that move over 0.5 Å are 20 or more, and form a chain across the cell, and so join their own images. A glass can relax for good when it's disturbed. So at low or limiting minima the defect was undone and the film relaxed, and any gain of over 0.05 eV was added back there, and at each minimum that is nearer to that film than to the first. That test can miss a gain, so a low site may still owe some of its depth to one. It can also find a gain that a form hadn't taken, which puts that form too high. At −1, H was also searched throughout the cell as a hydroxyl beside two electrons that metals trap, mostly by drawing two metals together as the O between them made way, or by making room for a lone pair on any Sn, Sb or Ge. That search was at (¼, ¼, ¼), and passed over any form whose undoing left the glass itself lower. Each such form has its own correction for images. It had no hops, so how fast it arises is unknown. Hops between those minima were then tried in rounds, the likeliest to carry the flow first, by nudged elastic bands or from guessed saddles, and each saddle was converged and relaxed down both sides. It gets the lesser of their gains, and lies no lower than either. A converged elastic band also joins its own ends, at its top, and a low one that failed to was run longer, with twice the images. A band can step over a narrow saddle or a gain, or pass through a minimum or a hop that spans the cell, and so may join its ends too low. The search paired only minima whose O lie within 3.5 Å in the perfect film, and tried at most two hops between two O. But the film can shift two O together, so a last stage also allowed pairs whose O lie further apart, and any hop that was guessed to be low. It tried those that were likely to lower the way across, in up to six rounds. The long-range barrier is the top of the lowest way that was found from a site to its own periodic image, over the cell's lowest site, without the zero-point energy. The diffusivity D is that of one defect in equilibrium on the whole periodic network, as the mean of three axes. The search aims at the lowest way in any direction, so D is often that of one channel, which repeats from cell to cell. Rates are from harmonic transition-state theory with quantum modes and no thermal expansion, times Skodje and Truhlar's tunnelling factor for a parabolic barrier. A prefactor is one saddle's rate divided by exp(−barrier/kT), so it includes the zero-point energy, which the barrier leaves out. Every method's rate has r²SCAN's prefactor, in which any other mode within 15 cm⁻¹ of zero counts as 15. The modes are the whole cell's, at the search's settings. A site's share of the time includes its vibrations' free energy, and a rate from the lowest site counts only for that site's share. Only the sites and saddles that matter most were converged at 540 eV, and have their own hybrids and modes. The rest keep the search's energies, moved as those moved on average, though a hybrid can reorder them by a few tenths of an eV. A step's free energy is never taken as lower than that of either end. Where unconverged minima more than halved D in that way, the weightiest were converged too. A missed hop would make D too low, and a missed deeper site too high. A real film also has rarer and deeper sites than one cell, and other defects that trap, so fewer defects should move more slowly there. A formation energy has the Fermi level at the same method's conduction edge, with the atoms at rest, counts O from ½O₂ and H from ½H₂, and has Kumagai and Oba's correction for a charge's images, as the mean over the cell's converged structures at that charge. The level is the Fermi level at which the lowest forms that were found at the two charges tie, wherever they lie in the cell. It's counted from that edge, so one in the gap is negative. D at the edge is for the Fermi level at the conduction edge, if the proton freely becomes the cell's lowest hydride or, where that was searched, its lowest hydroxyl beside two trapped electrons, which are assumed not to move. It counts H's own three modes in each. A hydride can in fact hop, which may raise it by several decades where the (+1/−1) level is in the gap, while a lower form at −1 would lower it. A metal counts as bonded to O and to H within 2.65 and 2.45 Å for In and 2.55 and 2.3 Å for Ti. A bond to O is broken or made if it passes that by 0.15 Å on both sides. Each quantity is over those cells that have it. In 1 of the cells a low site came from another search, and is taken to be in equilibrium with the rest, though no hop joins it to the network.", "film's_making": "The film is modelled by 6 cubic and periodic cells of 155 atoms, with no surface and no hydrogen of their own. They're fully oxidised (In at +3, Ti at +4), so no cation dopes them, and they have no carriers. A learned potential cooled each from a melt, at 30 K/ps from 1,900 to 700 K, at no pressure. Its cations began mixed at random, and cells so small can't show whether they would separate. 1 more of this film's cells was dropped for beginning to crystallise. r²SCAN relaxed the cells to zero pressure, though a cube keeps a shear stress, mostly of 1 to 2 GPa, and aged them: it put a vacancy (neutral, and +2) or a proton at each O, or a hydride beside each metal atom, relaxed, undid that and relaxed again, and kept forms that were over 0.04 eV lower with no O–O or metal–metal bond. A wider search can still find lower ones. A sputtered or ALD film isn't made so, and its structure may differ.", "known_errors": {"sites": "The following tests are of the same methods in amorphous In–Ga–Zn oxides, and not in this film. In six cells of different compositions, r²SCAN's search for the proton went on with more starts at every O and about 70% more hops, which lowered the lowest site in one, by 0.06 eV. An anneal by a learned potential, of 32 ps at up to 900 K, then led to a deeper site in two, by 0.12 and 0.18 eV (9 and 15% of the long-range barrier), or in all six, by up to 0.5, if changes that span the cell count. None of those cells was of lowered density. Some of a site's depth in a hybrid may be a gain of the film's that r²SCAN lacks. The remaining tests were of defects at single sites in such films. Forms in five compositions were relaxed again in cells eight times as large, in r²SCAN at the lower cutoff and with no new search. Some bare vacancies then gave their electrons to the band, and fell by 0.4 to 1.5 eV (30% of r²SCAN's gap or more), so the small cell can hold forms that a film wouldn't. They were all three neutral ones whose filled level lay within 0.3 eV of the conduction edge, three of 13 from there to 0.7, and seven of nine at +1 within 0.6, but none of 13 deeper forms. With electrons kept at the defect, 39 levels moved by 0.05 eV (root mean square; 4% of that gap), and 81 formation energies by 0.06, but 20 others, in which more than five atoms move over 0.5 Å, by 0.18 (15%). At the same structures, 16 r²SCAN levels differed in VASP by 0.04 eV, and 40 formation energies by 0.07 (root mean squares; 3 and 5% of the gap). From each method's conduction edge, 29 levels lay on average 0.57 eV higher in r²SCAN than in the RPA with G₀W₀'s edge, and 0.40 higher in HSE06 (19 and 14% of G₀W₀'s gap). DD-PBE0's and HISS's differed from the RPA's by 2 and 5% of it (root mean squares), though their gaps are 17% wider. Those tests were made before the hydroxyl was searched at −1. With about twice the starts its energy stayed within 0.05 eV at 17 of 24 sites, fell at six, by up to 0.3 eV (about 25% of r²SCAN's gap), and rose at one, by 0.4. A site then also starts from the whole cell's other minima, which lowered about one in eight, by a median of 0.3 eV and up to 1.2. Others may be missed by as much. In cells eight times as large, 20 forms with two electrons trapped beside one H were relaxed again too. Five of the nine whose filled level lay over r²SCAN's conduction edge or within 0.3 eV of it gave them to the band, but none of 11 deeper ones. With their electrons kept, their levels moved by 0.05 eV (root mean square; 3% of r²SCAN's gap). With the hydroxyl, 13 r²SCAN levels differed in VASP by 0.02 eV (2% of the gap), and 11 lay on average 0.57 eV over the RPA's, HSE06's 0.36 over, DD-PBE0's 0.04 under and HISS's 0.06 over (19, 12, 1 and 2% of G₀W₀'s gap). The correction for images puts its whole charge at the H, which by a model of two point charges lowers its level by about 0.02 eV.", "diffusion": "The following tests are of the same methods in amorphous In–Ga–Zn oxides, and not in this film. In six cells of different compositions, r²SCAN's search went on with more starts at every O and about 70% more hops, but within its limits on which minima it pairs. That moved the barrier by at most 0.04 eV (3%), and D at 300 °C by at most 0.4 of a decade. An anneal by a learned potential, of 32 ps at up to 900 K, then led to a deeper site in two, by 0.12 and 0.18 eV (9 and 15% of the barrier, and about a decade in D), or in all six, by up to 0.5, if changes that span the cell count. In 14 cells the lowest site and the two weightiest saddles were converged again in a cell eight times as large, in r²SCAN at the lower cutoff and with no new search. The heights of 27 saddles moved by 0.12 eV (root mean square; 9% of the mean barrier), and by up to 0.3, while 1 didn't converge. None of those cells was of lowered density. Some of a site's depth in a hybrid may be a gain of the film's that r²SCAN lacks. The remaining tests were of single hops in such films. At the full cutoff and with opposite finite differences, 12 hops' r²SCAN prefactors moved by 0.08 of a decade (root mean square; 20%), but the harmonic approximation itself wasn't tested. At the same structures, 31 r²SCAN barriers differed in VASP by 0.05 eV (root mean square; 6%). Against the RPA at the same structures, 36 barriers of defects with H were on average 12% lower in r²SCAN, and 7 to 8% in HSE06 and DD-PBE0, while HISS's scattered by 12%. For 24 of bare vacancies, the root mean square difference was 5% in HSE06 and DD-PBE0, 10% in r²SCAN and 14% in HISS."}, "lab_check": {"sites": "Nothing that this method gives for defects in this film has been checked against measurements. Against six measured amorphous oxides with Sn or Mg, HSE06's gaps were on average 31% too narrow, and HISS's and DD-PBE0's 12 and 15% off (root mean squares). What follows is of the same method in oxides of In, Ga and Zn alone. We found no measured thermodynamic level or formation energy of this defect in an amorphous film, so those and their trends with composition are unchecked. r²SCAN and HSE06 make H a shallow donor in crystalline ZnO, In₂O₃ and β-Ga₂O₃, as H or muonium is observed to be, while DD-PBE0 and HISS put its (+1/−1) level 0.3 eV under β-Ga₂O₃'s conduction edge. In dense amorphous InGaZnO₄ each method makes the lowest H⁺ stabler than the lowest H⁻ up to the conduction edge, in all eight cells, and in HSE06 no neutral atom was stable at any of 58 sites, as measured carriers and muons imply. A hydroxyl beside two trapped electrons, which was searched after that check, is stabler than the cell's lowest H⁺ at the edge in one of them in DD-PBE0 and HISS, and in none in r²SCAN or HSE06. With no bar set, H⁻'s filled level there (at the 50 or so sites where it stood out from the valence band) was on average 27% shallower in HSE06 than a measured state that grows with H but may be OH's, and 3 to 6% deeper in HISS and DD-PBE0. Five of hydrogen's harmonic wavenumbers in crystalline ZnO and In₂O₃ were 5.3% from measured ones in r²SCAN (root mean square, with the stretches' anharmonicity taken out), which just misses our bar of 5%. HSE06's gap of amorphous InGaZnO₄ is 21% under measured ones, and DD-PBE0's and HISS's are 8 to 9% over.", "diffusion": "Nothing that this method gives for defects in this film has been checked against measurements. Against six measured amorphous oxides with Sn or Mg, HSE06's gaps were on average 31% too narrow, and HISS's and DD-PBE0's 12 and 15% off (root mean squares). What follows is of the same method in oxides of In, Ga and Zn alone. For H⁺ in crystalline In₂O₃, HSE06's diffusivity at 450 °C was 6 times the measured one, within our bar of 30 times, but its activation energy was 44% (0.21 eV) too high, which misses our bar of 25%. In amorphous InGaZnO₄, HSE06's diffusivity (a geometric mean of eight cells) was off from four measured ones by a factor of 12 (from the logarithms' root mean square), within the bar of 30, being about 12 times too low at 100 °C and 19 times too high at 400. Its activation energy was 54% (0.44 eV) over the slope through those four, which misses the bar of 25%, and the other methods' were 46 to 68% over. The search was widened after the first comparison, in which HSE06 had a factor of 14 and 61%. The four are from one study, by way of a later paper's figure, of films rich in H whose ratio we took to be 1:1:1, and don't lie on one line: deuterium's slope up to 200 °C is 0.89 eV, and H's from 300 °C is 1.29. In crystalline ZnO, where we set no bar as measured slopes disagree, HSE06's diffusivity at 300 °C was about 85 times two measured ones, which traps may lower. Models of films' anneals and transistors' drift that were built on like calculations have missed their tests against measurements."}, "density_g/cm³": 6.37, "cells": 6, "the level (+1/−1) between a cell's lowest forms, with H⁻ alone at −1, from the conduction edge, in eV": {"cells": 6}, "the level (+1/−1) between a cell's lowest forms, with the lower of H⁻ and a hydroxyl beside two trapped electrons, from the conduction edge, in eV": {"cells": 6}, "a cell's lowest formation energy at charge +1, with the Fermi level at the conduction edge, in eV": {"cells": 6}, "a cell's lowest formation energy at charge −1 as H⁻, with the Fermi level at the conduction edge, in eV": {"cells": 6}, "the long-range barrier at charge +1, in eV": {"cells": 6}, "D's activation energy from 100 to 400 °C, in eV": {"cells": 6}, "the formation energy at charge +1 at the top of the lowest way of hops across a cell, with the Fermi level at the conduction edge, in eV": {"cells": 6}, "log10 of D, in cm²/s, at 100 °C": {"cells": 6}, "log10 of D, in cm²/s, at 200 °C": {"cells": 6}, "log10 of D, in cm²/s, at 300 °C": {"cells": 6}, "log10 of D, in cm²/s, at 400 °C": {"cells": 6}, "log10 of D at the edge, in cm²/s, at 100 °C": {"cells": 6}, "log10 of D at the edge, in cm²/s, at 200 °C": {"cells": 6}, "log10 of D at the edge, in cm²/s, at 300 °C": {"cells": 6}, "log10 of D at the edge, in cm²/s, at 400 °C": {"cells": 6}}